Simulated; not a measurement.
{"formula": "PmRhTe", "space_group": "F-43m", "property": "relaxed structure and formation energy", "method": {"name": "r²SCAN", "program": "our DFT code", "known_error": "On compounds of trivalent lanthanides with 4f in the core in our tests, it missed measured volumes by 1.5% and five formation enthalpies by 0.1 eV per atom on average. Its competing phases and elements may have used any of our builds. Put on one zero, their energies agreed within 0.13 meV per atom in nine of ten, but about one magnetic run in fifty ended in another state."}, "notes": ["A learned potential took the relaxation's first steps, and DFT finished it. No distortion of lower symmetry was looked for, except any that an order of spins or orbitals brings, so the crystal may be unstable against one.", "The values with spin–orbit coupling rest on a further run, with no atom moved. All the others leave it out.", "The hull is built from a list of measured and predicted phases of these elements, in the same method. Most of those were relaxed by a learned potential and then loosely by DFT, which in a few left the potential's cell as it was.", "The density takes Pm's mass number as 145.", "The formation energy is relative to double hcp Pm, fcc Rh and trigonal Te.", "Our list of phases has no other structure of this formula, so none was compared.", "Pm is calculated as trivalent, with its 4f electrons held in the core, so their moment and levels are left out. Its PAW file is pslibrary's, regenerated with an added f projector that was set by agreement with VASP.", "Holding 4f in the core leaves false steps in formation energy from one lanthanide to the next. The energy above the hull mostly cancels these steps. A frozen 4f shell overstates the lanthanides' contraction. In our r²SCAN tests against measured cells, insulators' volumes were typically 2% too large with Pr or Nd and 1 to 2% too small with Dy to Tm, against 0.5% too large with Y, La or Lu.", "Promethium has no stable isotope, so this crystal is radioactive.", "Its values with spin–orbit coupling are our DFT code's without it, plus the changes that VASP finds in r²SCAN, since our DFT code can't add it with our PAW files that hold 4f electrons in the core."], "caution": "Some of these results are doubtful; see the notes after them.", "structure": {"cell": {"a": 6.608}, "sites": [["Pm", "4a", 0, 0, 0], ["Rh", "4c", 0.25, 0.25, 0.25], ["Te", "4b", 0.5, 0.5, 0.5]], "relaxed_in": "r²SCAN", "before_relaxation": {"source": "a calculated one from the Alexandria database", "space_group": "F-43m", "cell": {"a": 6.638}, "sites": [["Pm", "4a", 0, 0, 0], ["Rh", "4c", 0.25, 0.25, 0.25], ["Te", "4b", 0.5, 0.5, 0.5]]}}, "values": {"formation_energy_eV_per_atom": -1.246, "energy_above_hull_meV_per_atom": 0, "band_gap_eV": 0.93, "gap_is_direct": true, "least_direct_gap_eV": 0.93, "density_g_per_cm3": 8.64, "volume_Å3_per_atom": 24.05, "magnetic_order_without_4f_moments": "none", "formation_energy_with_spin_orbit_eV_per_atom": -1.237, "band_gap_with_spin_orbit_eV": 0.87, "least_direct_gap_with_spin_orbit_eV": 0.87, "dimensions_of_bonding": 3, "is_polar": false, "nearest_neighbours_Å": {"Pm–Rh": 2.86, "Rh–Te": 2.86}, "neighbours": {"Pm": "4 Rh at 2.86 Å and 6 Te at 3.30 Å", "Rh": "4 Te at 2.86 Å and 4 Pm at 2.86 Å [RhTe₄ tetrahedron]", "Te": "4 Rh at 2.86 Å and 6 Pm at 3.30 Å"}, "lowest_mixture_of_other_formulas": [{"formula": "Pm2Te3", "space_group": "Pnma", "share_of_atoms": 0.556, "formation_energy_eV_per_atom": -1.722, "structure_is_by_analogy": true}, {"formula": "PmRh3", "space_group": "P6_3/mmc", "share_of_atoms": 0.444, "formation_energy_eV_per_atom": -0.565, "structure_is_by_analogy": true}], "energy_above_that_mixture_meV_per_atom": -39}, "notes_on_the_results": {"notes": ["Through its 6 Te, Pm shares faces with 4 Rh, edges with 12 Pm, and corners with 6 Pm (Pm–Te–Pm 180°) and 12 Rh. Through its 4 Te, Rh shares faces with 4 Pm, and corners with 12 Pm and 12 Rh (Rh–Te–Rh 109°).", "The relaxed crystal is itself among the listed phases, one from OQMD.", "No moments survive from a start with parallel spins.", "The band gap is direct, at Γ.", "In VASP's r²SCAN, the gap with spin–orbit coupling is 0.87 eV, against 0.93 eV without it.", "Without spin–orbit coupling, a narrow gap in r²SCAN of a compound of Sb, Te, Hg or Tl can be too wide as well as too narrow."]}, "run_times": {"relaxation_and_ground_state": ["The learned potential PET-OMat, first guess at the structure, which DFT may not use (3 atoms): 16 s on 4 vCPUs (AMD EPYC).", "Our DFT code, r²SCAN single point, 2 runs (3 atoms): 7 s (8×8×8 k-mesh) and 8 s (5×5×5 k-mesh, spin-polarised) on 4 vCPUs (Intel Xeon).", "Our DFT code, r²SCAN relaxation (3 atoms, 7×7×7 k-mesh, 4 steps): 9 s on 4 vCPUs (Intel Xeon).", "Our DFT code, r²SCAN single point with band energies, 2 runs (3 atoms, 7×7×7 k-mesh): 7 s (bands at 8 k-points) and 12 s (bands at 72 k-points) on 4 vCPUs (Intel Xeon)."]}}